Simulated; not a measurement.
{"formula": "Nd3Te4", "space_group": "I-43d", "property": "relaxed structure and ground state", "method": {"name": "vdW-DF-cx", "program": "VASP 6.6.1", "in_general": "The crystal is relaxed with density functional theory in VASP, a plane-wave PAW code, using vdW-DF-cx, a nonlocal van der Waals functional, with spin. DFT starts from a learned potential's guess (PET-MAD or PET-OMat) where that lies near the starting structure, and from the starting structure too where the guess goes far. A few collinear magnetic orders are tried wherever a moment survives, and the relaxation keeps the starting symmetry unless such an order lowers it. All this is at 0 K, for perfectly ordered crystals, without zero-point energy, spin–orbit coupling or a Hubbard U. VASP gives the energies, forces and stresses, and our own optimiser moves the atoms and the cell, with the stress corrected for the finite cutoff.", "caveats": ["Holding 4f in the core can leave false steps in formation energy against La and Lu, which keep it in the valence. We haven't measured them in vdW-DF-cx. A frozen 4f shell overstates the lanthanides' contraction. In our r²SCAN tests against measured cells, insulators' volumes were typically 2% too large with Pr or Nd and 1 to 2% too small with Dy to Tm, against 0.5% too large with Y, La or Lu.", "Our PAW files hold the 4f electrons of Nd in the core, as those of a trivalent ion, so its 4f moments and levels are left out unless a method treats that shell by name."]}, "notes": ["Nd is calculated as trivalent, with its 4f electrons held in the core, so their moment and levels are left out.", "Holding 4f in the core can leave false steps in formation energy against La and Lu, which keep it in the valence. We haven't measured them in vdW-DF-cx. A frozen 4f shell overstates the lanthanides' contraction. In our r²SCAN tests against measured cells, insulators' volumes were typically 2% too large with Pr or Nd and 1 to 2% too small with Dy to Tm, against 0.5% too large with Y, La or Lu."], "values": {"volume_Å3_per_atom": 29.84, "density_g_per_cm3": 7.5, "formation_energy_eV_per_atom": -1.487, "band_gap_eV": 0.0, "magnetic_order_without_4f_moments": "none"}, "structure": {"cell": {"a": 9.418}, "sites": [["Nd", "12a", 0.375, 0, 0.25], ["Te", "16c", 0.0756, 0.0756, 0.0756]], "relaxed_in": "vdW-DF-cx", "starting_structure": "a measured one from the Crystallography Open Database", "before_relaxation": {"space_group": "I-43d", "cell": {"a": 9.43}, "sites": [["Nd", "12a", 0.375, 0, 0.25], ["Te", "16c", 0.083, 0.083, 0.083]]}}, "measured": ["Measured at an unlisted temperature: a = 9.430 Å (Inorganic Materials (USSR) 2, 1506, 1966; COD 1539507). The relaxed volume is 0.4% smaller. In the measured cell, the relaxed fractional coordinates put every atom within 0.13 Å of its measured place."], "notes_on_the_results": {"notes": ["Relaxed Nd₃Te₄: space group I-43d, 14 atoms in the primitive cell, 29.84 Å³ per atom, 7.50 g/cm³", "Neighbours: Nd has 8 Te (4 at 3.18 and 4 at 3.34 Å). Te has 6 Nd (3 at 3.18 and 3 at 3.34 Å).", "Formation energy: −1.487 eV per atom, from double hcp Nd (space group P6_3/mmc) and trigonal Te (space group P3_121).", "Magnetism: no moments. No lower state came from starting with parallel spins. Nd's 4f moment is left out, since its 4f electrons are held in the core.", "Band gap (vdW-DF-cx): none, so it is a metal. The density of states at the Fermi level, averaged over about 0.1 eV, is 0.70 per eV per atom."]}, "run_times": {"this_calculation": ["VASP, vdW-DF-cx single point, 4 runs (14 atoms): from 32 s (4×4×4 k-mesh, light settings) to 78 s (5×5×5 k-mesh) on 16 vCPUs, summing to 3.8 min.", "The learned potential PET-OMat, finite-difference Hessian to precondition DFT's relaxation (14 atoms): 8 s on 4 vCPUs (Intel Xeon).", "VASP, vdW-DF-cx relaxation (14 atoms, 4×4×4 k-mesh, 3 steps): 2.3 min on 16 vCPUs (Intel Xeon).", "VASP, vdW-DF-cx single point with band energies (14 atoms, 5×5×5 k-mesh, bands at 32 k-points): 2.2 min on 16 vCPUs (Intel Xeon).", "Together these used 2.2 vCPU-hours."]}}